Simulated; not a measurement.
{"formula": "LiGaSi2O6", "space_group": "C2/c", "property": "electronic permittivity and Born charges", "method": {"name": "HSE06 perturbation theory, with the ions held, on the structure from r²SCAN", "program": "dft", "known_error": "In our tests of HSE06 on 19 crystals without moments, the electronic permittivity was typically 2% from the measured one, and at worst 35% too low."}, "notes": ["The indices and the reflectance, at normal incidence, hold well below the gap and above the vibrations, and the polarisability is by Clausius and Mossotti's relation. A single permittivity is a mean over directions, and the single index and the reflectance follow from the mean electronic permittivity. The principal indices are listed lowest first, and the birefringence is their spread.", "Tensors have x along a and y in the plane of a and b, and a Born tensor is that of the atom at its site's listed position, with a row for each direction of the field. An element's sites are numbered in the structure's order.", "The structure's stability wasn't tested in HSE06.", "The remaining notes are on the crystal's structure and ground state.", "The gap in r²SCAN is typically 20 to 30% too narrow, by our tests."], "structure": {"cell": {"a": 9.563, "b": 8.594, "c": 5.274, "beta": 110.34}, "sites": [["Li", "4e", 0, 0.243, 0.25], ["Ga", "4e", 0, 0.5987, 0.25], ["Si", "8f", 0.2026, 0.0912, 0.7383], ["O", "8f", 0.114, 0.4159, 0.1444], ["O", "8f", 0.133, 0.2616, 0.6707], ["O", "8f", 0.1432, -0.0034, 0.4537]], "relaxed_in": "r²SCAN", "starting_structure": "a measured one from the Crystallography Open Database"}, "values": {"electronic_permittivity": 2.86, "refractive_index": 1.69, "principal_refractive_indices": [1.685, 1.686, 1.699], "birefringence": 0.013, "reflectance_below_the_gap": 0.066, "electronic_polarisability_Å3_per_formula_unit": 9.27, "electronic_permittivity_tensor": [[2.85, 0, -0.01], [0, 2.84, 0], [-0.01, 0, 2.88]], "born_charges_e": [{"site": "Li", "mean": 1.14, "tensor": [[1.06, 0, 0.04], [0, 1.15, 0], [0.04, 0, 1.21]]}, {"site": "Ga", "mean": 3.3, "tensor": [[3.36, 0, -0.07], [0, 3.29, 0], [-0.07, 0, 3.24]]}, {"site": "Si", "mean": 3.36, "tensor": [[3.27, -0.41, -0.02], [-0.18, 3.33, -0.17], [-0.02, -0.06, 3.48]]}, {"site": "O1", "mean": -1.92, "tensor": [[-2.23, 0.3, -0.26], [0.24, -1.57, -0.15], [-0.24, -0.11, -1.96]]}, {"site": "O2", "mean": -1.84, "tensor": [[-1.73, 0.67, -0.01], [0.61, -2.31, 0.11], [-0.01, 0.08, -1.47]]}, {"site": "O3", "mean": -1.82, "tensor": [[-1.52, 0.29, 0.31], [0.26, -1.67, -0.65], [0.28, -0.71, -2.27]]}]}, "ground_state": {"method": "r²SCAN", "program": "dft", "energy_above_hull_meV_per_atom": 13, "magnetic_order": "none"}, "run_times": {"this_property": ["HSE06 single point (20 atoms, 12 k-points): 9 s on 16 vCPUs (AMD EPYC).", "HSE06 DFPT permittivity and Born charges with their ground state (20 atoms, 12 k-points, further k-points of its own for the field's response): 40 s on 16 vCPUs (AMD EPYC).", "Together these used 13 vCPU-minutes."]}}